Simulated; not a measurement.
{"title": "Diffusion of Au through TiB₂, by Ti vacancies", "series": ["Au in conducting borides, oxides and phosphides, on a metal's site", "Guests in TiB₂, on the Ti site"], "method": "Plane-wave PAW DFT in our DFT code, in a neutral periodic cell of the ideal crystal, of fixed size, at 0 K, with no zero-point energy or spin–orbit coupling. The learned potential PET-OMat-S 1.0 proposed starting structures, and gives none of the values. r²SCAN relaxed them with quicker settings: a 2×2×2 k-mesh, a smearing of 0.2 eV, coarser grids, larger cores for a host's late metals, and plane waves that fade out around 390 eV. r²SCAN's energies are single points at those structures, on a 6×6×5 mesh (interpolated from a coarser one) with that cutoff at 450 eV and a search for lower electronic and magnetic states, and are extrapolated from a smearing of 0.1 eV to none. PBEsol, RPBE and optB86b-vdW gave single points on the coarse mesh, with spin only where r²SCAN has moments and with those structures stretched to each one's own lattice, and take r²SCAN's correction for the mesh.", "search": "The potential found 17 forms and tried 104 paths between them. r²SCAN then made 25 relaxations, screened the saddles that could matter by single points, and made 13 climbing-image elastic bands, from bent starts. No saddle's vibrations were calculated. The search allows one vacancy, within 5.5 Å of the guest, and at most one host atom on a wrong site, so it leaves out clusters of vacancies. This is diffusion through the perfect lattice, while in a real film grain boundaries are often much faster.", "definitions": "The migration barrier is the highest saddle of the lowest path found on which the guest can travel without end, over the defect's lowest form. The pair has to travel as a whole, so the vacancy must also get round the guest, or leave it and come back. A binding energy is positive where the two attract. The activation energies are the highest saddle over the lone guest on its site, with and without the cost of making the vacancy, and hold at low temperature while few guests are paired. But where a vacancy costs less than the binding energy, most guests on these sites are paired in equilibrium, so the one with equilibrium vacancies counts from the pair, and equals the migration barrier. Clusters aren't allowed for. A guest that prefers another sort of site has to pay that difference too. A removed host atom goes to a reservoir at either of two limits. Each is where the host meets that pure element (hexagonal close-packed Ti; α-rhombohedral B) or, if that comes first, where the other element's vacancies cost nothing. Each method has its own limits, which are named as in r²SCAN. These are outer bounds, which ignore antisites, the host's other compounds and any that the guest would form. A relaxation volume is by how much the defect would swell the crystal at a fixed shape (which the bulk modulus also assumes), and directions are on the conventional cell's three axes.", "known_errors": "Against measurements, the main method's activation energies with equilibrium vacancies, taken at a pure element's chemical potential or midway between the two and not at these records' narrower limits, were 51% off on average (2.25 eV, and at worst 101% too high, for Mo in MoSi₂) for 10 cases in TiC, ZrC, NbC, NiAl, MoSi₂, TiSi₂, CoSi₂ and TiN, and 9 were too high. That misses our mark for the values. The other functionals erred alike. The cell's size and the search's limits explain a part. The rest, which wasn't tested, is probably that real samples are off stoichiometry, and diffuse by clusters of defects or along boundaries. So diffusion in a real film may be many decades faster. The barrier wasn't checked apart from the other terms. In tests, a final mesh 1.6 times as dense moved 9 barriers by 0.01 eV on average (0.4% of their size, and 0.03 eV at most), and 21 vacancies' formation energies by 0.03 eV on average (1.4% of their size, and 0.13 eV at most). Cells of twice the size moved 14 barriers by 0.09 eV on average (3.0% of their size, and 0.39 eV at most), and 12 vacancies' formation energies by 0.07 eV on average (2.3% of their size, and 0.29 eV at most). VASP in our DFT code's place moved 7 barriers by 0.01 eV on average (0.3% of their size, and 0.02 eV at most), and 4 vacancies' formation energies by 0.01 eV on average (0.3% of their size, and 0.02 eV at most). The search can miss a lower path or form. Of 53 routes that a test searched again, twice as hard and with other potentials, 4 ended with a saddle or a resting form over 0.1 eV lower, and 2 with one that much higher, by up to 23% of the barrier. Binding energies are less sure in proportion. The denser mesh moved 7 of them by 0.03 eV on average (9% of their size, and 0.06 eV at most), and the larger cells moved 10 by 0.04 eV (10%, and 0.14 eV at most).", "doubts": ["Some of these results are doubtful; see the notes after them."], "host": {"name": "TiB₂", "structure": "AlB₂ type", "space_group": "P6/mmm (191)", "r²SCAN lattice constants, Å": [3.025, 3.025, 3.222], "r²SCAN bulk modulus, GPa": 263, "supercell": "192 sites, at least 12.1 Å from their images", "formation energy, eV per atom": {"r²SCAN": -1.12, "PBEsol": -1.13, "RPBE": -1.04, "optB86b-vdW": -1.1}, "r²SCAN mean Bader charges, e": {"Ti": 1.54, "B": -0.77}, "r²SCAN chemical potentials, in eV from the pure elements'": {"Ti-rich": {"Ti": 0.0, "B": -1.68}, "B-rich": {"Ti": -3.36, "B": 0.0}}}, "values": {"migration barrier, eV": {"r²SCAN": 5.22, "PBEsol": 5.35, "RPBE": 5.0, "optB86b-vdW": 5.17}, "vacancy's formation energy, eV": {"against pure Ti": {"r²SCAN": 5.19, "PBEsol": 5.6, "RPBE": 4.92, "optB86b-vdW": 5.27}, "Ti-rich": {"r²SCAN": 5.19, "PBEsol": 5.6, "RPBE": 4.92, "optB86b-vdW": 5.27}, "B-rich": {"r²SCAN": 1.82, "PBEsol": 2.21, "RPBE": 1.81, "optB86b-vdW": 1.98}}, "activation energy with equilibrium vacancies, eV": {"Ti-rich": {"r²SCAN": 9.89, "PBEsol": 10.47, "RPBE": 9.43, "optB86b-vdW": 9.97}, "B-rich": {"r²SCAN": 6.52, "PBEsol": 7.08, "RPBE": 6.32, "optB86b-vdW": 6.68}}, "binding energy of the lowest pair, eV": {"r²SCAN": 0.52, "PBEsol": 0.48, "RPBE": 0.49, "optB86b-vdW": 0.47}, "activation energy at a fixed concentration of vacancies, eV": {"r²SCAN": 4.7, "PBEsol": 4.87, "RPBE": 4.51, "optB86b-vdW": 4.7}, "r²SCAN binding energy of a pair 5.24 Å apart, partly with the quicker settings, eV": -0.15, "the path's highest hop that moves the guest": {"in which": "the guest moves 2.1 Å", "its top over the lowest pair, eV": {"r²SCAN": 0.65, "PBEsol": 0.9, "RPBE": 0.69, "optB86b-vdW": 0.77}}, "directions": "That barrier is for travel within the (0 0 1) plane or any equivalent. A vacancy that goes further than 5.5 Å from the guest wasn't tried, and might open more directions at that barrier.", "migration barrier in all three dimensions (an upper bound), eV": {"r²SCAN": 8.75, "PBEsol": 8.97, "RPBE": 8.37, "optB86b-vdW": 8.7}, "agreement": "r²SCAN, PBEsol, RPBE and optB86b-vdW put the migration barrier from 5.00 to 5.35 eV, a spread of 7% of r²SCAN's value."}, "rates": {"about": "Each is log₁₀ of a rate in s⁻¹, as ν exp(−E/kT) with that functional's energy. ν is 7.6 THz, the frequency in a sine-shaped well of the limiting hop's r²SCAN height, length and mass. That leaves out the entropy and the number of equivalent hops, which can add two or more decades, and an error of 0.1 eV is 0.75 decades at 400 °C.", "one pair's passages over the highest saddle": {"100 °C": {"r²SCAN": -57.6, "PBEsol": -59.4, "RPBE": -54.7, "optB86b-vdW": -56.9}, "400 °C": {"r²SCAN": -26.2, "PBEsol": -27.2, "RPBE": -24.6, "optB86b-vdW": -25.8}, "800 °C": {"r²SCAN": -11.6, "PBEsol": -12.2, "RPBE": -10.6, "optB86b-vdW": -11.4}}}, "the lowest form, in r²SCAN": {"form": "The guest is on a site of Ti, 0.46 Å from its centre. Empty site: Ti (2.6 Å from the guest).", "guest's nearest atoms' distances, Å": {"B": [2.23, 2.23, 2.23, 2.24, 2.47, 2.48, 2.48, 2.48, 2.73, 2.73, 2.74, 2.74], "Ti": [2.83, 2.84]}, "guest's Bader charge, e": -0.09, "guest's Bader volume, Å³": 16.0, "guest's moment, μB": 0.0, "relaxation volume, Å³": 4.6, "atoms around the guest (x y z from it, Å)": "B 1.09 -0.89 1.74; B 1.09 -0.89 -1.74; B 1.09 0.90 1.74; B 1.09 0.90 -1.74; B -0.46 -1.75 1.68; B -0.46 -1.75 -1.69; B -0.46 1.76 1.69; B -0.46 1.76 -1.69; B -1.99 -0.87 1.66; B -1.99 -0.87 -1.66; B -1.99 0.88 1.66; B -1.99 0.88 -1.67; Ti 1.07 -2.62 0.00; Ti 1.07 2.63 0.00; Ti -1.96 2.60 0.00; Ti -1.96 -2.60 0.00; Ti -0.47 0.00 3.27; Ti -0.47 0.00 -3.27; Ti -3.46 0.00 0.00; B 2.57 -1.74 1.62; B 2.57 -1.74 -1.62; B 2.57 1.74 1.62"}, "the highest saddle, in r²SCAN": {"on a hop in which": "an atom of Ti moves 3.02 Å", "that atom's nearest atoms' distances, Å": {"B": [2.04, 2.05, 2.19, 2.19, 2.6, 2.6, 2.61, 2.61], "Au": [2.64]}, "guest's nearest atoms' distances, Å": {"B": [2.25, 2.25, 2.34, 2.34, 2.34, 2.34, 2.6, 2.6, 2.6, 2.6], "Ti": [2.64, 2.73, 2.74]}, "guest's Bader charge, e": -0.33, "guest's Bader volume, Å³": 15.4, "guest's moment, μB": 0.0, "relaxation volume, Å³": 10.4, "atoms around the guest (x y z from it, Å)": "B -1.21 -0.70 -1.76; B -1.21 -0.70 1.76; B -1.17 1.08 -1.71; B -1.17 1.08 1.72; B 0.35 -1.56 -1.71; B 0.35 -1.56 1.71; B 0.40 1.94 -1.68; B 0.40 1.94 1.68; B 1.88 -0.63 -1.68; B 1.88 -0.63 1.68; Ti 2.29 1.32 0.00; Ti -2.73 0.19 0.00; Ti -1.20 -2.46 0.00; B 1.88 1.08 -1.99; B 1.88 1.08 1.99; Ti -1.12 2.79 0.00; Ti 1.86 -2.37 0.00; Ti 0.33 0.19 -3.32; Ti 0.33 0.19 3.32"}, "path": {"about": "Energies here are r²SCAN's with the quicker settings, over form A, which is the lowest with the final ones. These hops can be repeated without end, and each round advances the guest by 1.51 Å along [1 1 0] on average.", "forms": {"A": {"energy, eV": 0.0, "form": "The guest is on a site of Ti, 0.46 Å from its centre. Empty site: Ti (2.6 Å from the guest)."}}, "hops": [{"from": "A", "to": "A", "in which": "an atom of Ti moves 3.02 Å", "top, eV": 5.2}, {"from": "A", "to": "A", "in which": "the guest moves 2.1 Å", "top, eV": 0.6}]}, "notes_on_the_results": {"doubts": ["A host atom's hop limits the path, and atoms can take wrong sites well under its top. Cycles with two host atoms on wrong sites weren't tried, so the barrier is an upper bound."]}, "run_times": ["r²SCAN relaxation of the perfect supercell, in our DFT code (192 atoms): 76 s on 16 vCPUs (AMD EPYC).", "r²SCAN single points at the full cutoff, on the fine mesh with a search for lower electronic states, and on the coarse mesh, in our DFT code, 7 runs (191 to 192 atoms): 681 to 3,263 s each on 16 vCPUs (AMD EPYC, Intel Xeon).", "single points in PBEsol, RPBE, optB86b-vdW, in our DFT code, 4 runs (191 to 192 atoms): 126 to 1,129 s each on 8 vCPUs (AMD EPYC, AMD EPYC 9755).", "relaxations of a reference crystal or molecule in each functional, in our DFT code, 8 runs (1 to 36 atoms): 7 to 37 s each on 8 vCPUs (AMD EPYC, Intel Xeon).", "a search for forms and paths with the learned potential PET-OMat-S 1.0, which only proposes structures (191 atoms): 1,642 s on 8 vCPUs (Intel Xeon).", "a stretch of the search for the lowest path, which is many r²SCAN relaxations and elastic bands, in our DFT code, 4 runs (191 atoms): 438 to 3,324 s each on 16 vCPUs (AMD EPYC).", "a search for single sites' forms with the learned potential PET-OMat-S 1.0, which only proposes structures, 2 runs (191 to 192 atoms): 170 to 612 s each on 4 vCPUs (AMD EPYC).", "r²SCAN relaxations of one site, in our DFT code, 2 runs (191 to 192 atoms): 74 to 95 s each on 8 vCPUs (AMD EPYC)."]}